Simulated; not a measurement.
{"formula": "YScMg2Au4", "space_group": "R-3m", "property": "Bader charges", "method": {"name": "r²SCAN, with Bader's analysis of the density", "program": "our DFT code", "known_error": "In our tests on over 100 crystals, our DFT code's and VASP's mean charges of an element differed by 0.01 e in the median, and by about 0.3 e at most, in perchlorates, where our DFT code's match a calculation with all the electrons."}, "notes": ["Sites are numbered by element in the order of the structure's list, and are given only where an element's atoms differ by 0.05 e or more.", "A Bader charge is not an oxidation state: in a salt it's usually smaller, and in an alloy it also counts how the atoms share the space.", "Our own script averages the atoms' charges, and gives any maximum of the density on a bond between two like atoms of a non-metal or metalloid to those atoms.", "Electrons between the atoms, as in an electride, count as an atom's unless the density has a maximum there.", "The values leave out spin–orbit coupling."], "structure": {"cell": {"a": 4.742, "c": 23.989}, "sites": [["Y", "3a", 0, 0, 0], ["Sc", "3b", 0, 0, 0.5], ["Mg", "6c", 0, 0, 0.2469], ["Au", "6c", 0, 0, 0.1275], ["Au", "6c", 0, 0, 0.3835]], "relaxed_in": "r²SCAN", "starting_structure": "a calculated one from the Alexandria database"}, "values": {"mean_charges_e": {"Y": 1.77, "Sc": 1.67, "Mg": 1.58, "Au": -1.65}, "charges_of_unlike_sites_e": {"Au1": -1.59, "Au2": -1.71}, "mean_basin_volumes_Å3": {"Y": 14.7, "Sc": 10.6, "Mg": 6.2, "Au": 29.5}}, "ground_state": {"method": "r²SCAN", "program": "our DFT code", "energy_above_hull_meV_per_atom": 6, "magnetic_order": "none"}, "run_times": {"this_property": ["Our DFT code, r²SCAN single point with Bader charges (8 atoms, 784 k-points): 22 s on 4 vCPUs (AMD EPYC)."]}}